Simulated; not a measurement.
{"reaction": "Ta(NtBu)Cl3 → Ta(NtBu)Cl2 + Cl", "what": "Loss of Cl from (tert-butylimido)trichlorotantalum as a radical, in the gas", "ligands": {"NtBu": "tert-butylimido"}, "about": "Each species is calculated as one uncharged molecule in vacuum, in its lowest form found, whatever its form in a real solid, liquid or vapour. Molecules are chosen to fill series, and some have never been made.", "series": ["Loss of Cl from M(NtBu)Cl3 as a radical, in the gas", "Loss of X from Ta(NtBu)X3 as a radical, in the gas", "Loss of Cl from TaCl3Z (Z doubly bound) as a radical, in the gas"], "method": {"program": "The DFT code, in Gaussian basis sets, with all electrons and scalar relativity (X2C).", "structures": "Shapes, conformers and spins were searched with the learned potential OrbMol-v2. The lowest few of each spin were then relaxed in PBE0-D3(BJ), which also gave the harmonic vibrations. That used x2c-TZVPPall on C and H, and the energies' basis on other atoms.", "energies": "Single points on those structures, each with a search for lower electronic states, in x2c-TZVPPall (quadruple zeta from K on) with added diffuse functions, and with no counterpoise correction. Open shells are unrestricted, and so is a singlet where that lowers it. Each species has the spin that is lowest in ωB97M-V, which is the main method. ωB97M(2) is a double hybrid. Its second-order term can fail badly for a partly filled d shell, above all in the first row.", "CCSD(T)": "On restricted Hartree–Fock orbitals, in x2c-TZVPPall, plus MP2's change on going to x2c-QZVPPall with added diffuse functions. Hf to Hg instead have cc-pwCVTZ-PP and cc-pwCVQZ-PP, with core potentials. The valence is correlated, with any shells just under it, and the rest is frozen. It isn't extrapolated to a complete basis.", "thermal_terms": "An ideal gas at 1 bar, of rigid rotors with PBE0-D3(BJ)'s unscaled harmonic vibrations. The entropy of modes under about 100 cm⁻¹ is damped by Grimme's formula. Only one conformer counts, so entropies and free energies of floppy molecules are rough. All the methods share these terms, and the spin–orbit shift.", "charges_and_bond_orders": "Intrinsic charges and spin populations come from the DFT code's own form of intrinsic atomic orbitals, and bond orders are Wiberg–Mayer indices in similar orbitals.", "spin_orbit_coupling": "Its shift is that of self-consistent two-component PBE0, in a triple-zeta basis with spin–orbit core potentials on heavy atoms. A light degenerate radical has its first-order lowering instead, and a free F, Cl or Br atom has its hydride's shift plus that lowering (an atom's from the DFT code's built-in PBE atom)."}, "check_against_measurements": "On 30 measured transition metals' bond enthalpies (nearly all to F, Cl or methyl, and none of them to Zr or Hf), ωB97M-V is off by a mean of 18 kJ/mol (4.8%), and passes the marks that were set beforehand. Its changes between like molecules are 23% off, and 47 of the 49 clear ones have the right sign. The other methods' mean errors are PBE0-D3(BJ) 3.7%, r²SCAN-D4 6.2%, ωB97M(2) 5.3%, CCSD(T) 3.8% on 25. CCSD(T)'s leaves out 1 case with a free Cu atom or opposed spins, withheld by a rule made after this check showed that such values can be far off.", "check_of_the_search": "Of 139 random reactions that were searched again, with 2.5 times the effort and other random starts, 0 of 263 species and 2 of 32 saddles came out over 4 kJ/mol lower. The largest fall in a barrier was 41 kJ/mol (13%). The reaction enthalpies moved by a mean of 0.1 kJ/mol (0.04%). That leaves out 1 whose repeat hadn't ended.", "products_less_reactants": {"enthalpy_at_298_K_kJ_per_mol": {"ωB97M-V": 472.4, "PBE0-D3(BJ)": 474.0, "r²SCAN-D4": 479.9, "ωB97M(2)": 476.7, "CCSD(T)": 470.5}, "agreement": "The 5 values agree on its sign. They span 9 kJ/mol, or 2% of ωB97M-V's.", "its_parts_kJ_per_mol": {"ωB97M-V electronic energy": 479.4, "spin–orbit shift": -4.6, "PBE0-D3(BJ) zero-point energy": -4.7, "heating to 298 K": 2.2}, "PBE0-D3(BJ)_entropy_at_298_K_J_per_mol_K": 160, "ωB97M-V_Gibbs_energy_at_1_bar_kJ_per_mol": {"298 K": 425, "500 K": 392, "700 K": 359}, "D3(BJ)_dispersion's_part_of_PBE0's_value_kJ_per_mol": 9.8}, "the_broken_bond_in_PBE0-D3(BJ)": {"ligand": "Cl", "distances_Å": {"Ta–Cl": 2.286}, "bond_order": 0.95, "relaxed_force_constant_N_per_m": 266, "ligand's_intrinsic_charge_e": -0.34, "ligand's_Bader_charge_e": -0.59, "electronic_energy_to_part_the_unrelaxed_fragments_kJ_per_mol": 507, "their_relaxation_afterwards_kJ_per_mol": {"the rest": -27, "the ligand": 0}}, "ceilings_on_the_rate": {"method": "A rough ceiling, as no path was searched: the equilibrium constant, times the rate at which the two products would rejoin if every collision of hard spheres 5 Å across did so, and at most kT/h. A barrier to rejoining, a change of spin or the need to line up makes the real rate lower, perhaps by powers of ten. It's the forward rate alone, in the high-pressure limit, so a small molecule at a reactor's pressure can be far slower, and a surface far faster. The rates aren't checked against measurements, and an error of 10 kJ/mol changes one 8-fold at 300 °C. The methods share their entropies, whose error can be tenfold too, and isn't in the spread.", "200 °C": {"log10_of_the_rate_per_s": {"ωB97M-V": -33.9, "PBE0-D3(BJ)": -34.1, "r²SCAN-D4": -34.7, "ωB97M(2)": -34.4, "CCSD(T)": -33.7}, "spread_across_methods_in_powers_of_ten": 1.0, "in_ωB97M-V": {"set_by": "the products' parting", "ΔH_kJ_per_mol": 472, "log10_of_the_prefactor_of_exp(−ΔH/RT)_per_s": 18.2}}, "300 °C": {"log10_of_the_rate_per_s": {"ωB97M-V": -24.8, "PBE0-D3(BJ)": -25.0, "r²SCAN-D4": -25.5, "ωB97M(2)": -25.2, "CCSD(T)": -24.6}, "spread_across_methods_in_powers_of_ten": 0.9, "in_ωB97M-V": {"set_by": "the products' parting", "ΔH_kJ_per_mol": 472, "log10_of_the_prefactor_of_exp(−ΔH/RT)_per_s": 18.2}}, "400 °C": {"log10_of_the_rate_per_s": {"ωB97M-V": -18.4, "PBE0-D3(BJ)": -18.6, "r²SCAN-D4": -19.0, "ωB97M(2)": -18.8, "CCSD(T)": -18.3}, "spread_across_methods_in_powers_of_ten": 0.7, "in_ωB97M-V": {"set_by": "the products' parting", "ΔH_kJ_per_mol": 472, "log10_of_the_prefactor_of_exp(−ΔH/RT)_per_s": 18.2}}}, "species": [{"species": "Ta(NtBu)Cl3", "name": "(tert-butylimido)trichlorotantalum", "formula": "C4H9Cl3NTa", "spin": "singlet", "starts_relaxed": {"by the learned potential": 24, "by DFT, until clearly higher": 2}, "in_PBE0-D3(BJ)": {"bonds_to_the_centre": [{"ligand": "NtBu", "count": 1, "distances_Å": {"Ta–N": 1.736}, "bond_order": 2.15, "relaxed_force_constant_N_per_m": 836, "ligand's_intrinsic_charge_e": -0.24}, {"ligand": "Cl", "count": 3, "distances_Å": {"Ta–Cl": 2.286}, "bond_order": 0.95, "relaxed_force_constant_N_per_m": 266, "ligand's_intrinsic_charge_e": -0.34}], "angles_degrees": {"Cl–Ta–Cl": [112], "Cl–Ta–N": [107]}, "centre's_charge_e": {"intrinsic": 1.26, "Bader": 2.46}, "dipole_moment_D": 2.11, "highest_filled_level_eV": -7.88, "orbital_gap_eV": 5.84, "zero_point_energy_kJ_per_mol": 342.4, "entropy_at_298_K_J_per_mol_K": 477, "strongest_harmonic_infrared_bands_[cm⁻¹,km/mol]": [[402, 149], [1346, 284], [3053, 54], [3138, 59], [3139, 53]], "atoms_Å": "Ta 0.000 0.000 0.000; C 0.759 3.850 -0.230; C -0.456 3.057 -0.706; C -1.719 3.536 0.005; C -0.615 3.183 -2.219; N -0.250 1.674 -0.385; H 0.629 4.909 -0.458; H 0.889 3.740 0.848; H 1.665 3.496 -0.723; H -2.583 2.953 -0.315; H -1.904 4.587 -0.224; H -1.613 3.429 1.086; H 0.277 2.817 -2.730; H -1.471 2.602 -2.564; H -0.769 4.227 -2.496; Cl 0.091 -1.128 -1.986; Cl -1.779 -0.653 1.278; Cl 1.972 -0.126 1.149"}}, {"species": "Ta(NtBu)Cl2", "name": "(tert-butylimido)dichlorotantalum", "formula": "C4H9Cl2NTa", "spin": "doublet", "⟨S²⟩_in_ωB97M-V": 0.754, "starts_relaxed": {"by the learned potential": 32, "by DFT, until clearly higher": 1}, "in_PBE0-D3(BJ)": {"bonds_to_the_centre": [{"ligand": "NtBu", "count": 1, "distances_Å": {"Ta–N": 1.741}, "bond_order": 2.17, "relaxed_force_constant_N_per_m": 808, "ligand's_intrinsic_charge_e": -0.28}, {"ligand": "Cl", "count": 2, "distances_Å": {"Ta–Cl": 2.297}, "bond_order": 0.91, "relaxed_force_constant_N_per_m": 249, "ligand's_intrinsic_charge_e": -0.39}], "angles_degrees": {"Cl–Ta–Cl": [134], "Cl–Ta–N": [113]}, "centre's_charge_e": {"intrinsic": 1.05, "Bader": 2.02}, "centre's_intrinsic_spin_population": 1.12, "dipole_moment_D": 1.56, "highest_filled_level_eV": -6.44, "orbital_gap_eV": 3.9, "zero_point_energy_kJ_per_mol": 337.7, "entropy_at_298_K_J_per_mol_K": 472, "strongest_harmonic_infrared_bands_[cm⁻¹,km/mol]": [[398, 91], [1342, 276], [3050, 61], [3135, 62], [3138, 60]], "atoms_Å": "Ta 0.000 0.000 0.000; C 2.812 -2.112 -1.790; C 2.787 -0.641 -1.381; C 3.898 -0.353 -0.373; C 2.943 0.255 -2.608; N 1.528 -0.351 -0.758; H 2.008 -2.325 -2.496; H 2.680 -2.752 -0.917; H 3.764 -2.359 -2.264; H 3.873 0.693 -0.066; H 4.873 -0.563 -0.817; H 3.779 -0.977 0.514; H 2.141 0.067 -3.322; H 3.898 0.059 -3.100; H 2.909 1.306 -2.319; Cl -0.486 2.245 0.065; Cl -1.092 -1.882 0.733"}}, {"species": "Cl", "name": "chlorine atom", "formula": "Cl", "smiles": "[Cl]", "spin": "doublet", "⟨S²⟩_in_ωB97M-V": 0.752}], "run_times": ["search over shapes, conformers and spins, with the learned potential OrbMol-v2, 2 runs (17 to 18 atoms): 61 to 87 s each on 4 vCPUs (AMD EPYC).", "PBE0-D3(BJ) relaxations and vibrations, in the DFT code, 2 runs (17 to 18 atoms): 608 to 672 s each on 8 vCPUs (AMD EPYC).", "single points in four functionals, with PBE0's charges and bond orders, in the DFT code, 2 runs (17 to 18 atoms): 253 to 320 s each on 8 vCPUs (AMD EPYC).", "PBE0-D3(BJ) relaxations and vibrations, in the DFT code (1 atoms): 5 s on 4 vCPUs (Intel Xeon).", "single points in four functionals, with PBE0's charges and bond orders, in the DFT code (1 atoms): 7 s on 4 vCPUs (Intel Xeon).", "PBE0 single points without and with spin–orbit coupling, in the DFT code, 2 runs (17 to 18 atoms): 23 to 106 s each on 8 vCPUs (AMD EPYC).", "CCSD(T) in a triple-zeta basis, and MP2 in a quadruple-zeta one, in the DFT code (18 atoms): 590 s on 32 vCPUs (AMD EPYC).", "CCSD(T) in a triple-zeta basis, and MP2 in a quadruple-zeta one, in the DFT code (17 atoms): 66 s on one H100.", "PBE0 single points without and with spin–orbit coupling, in the DFT code (2 atoms): 3 s on 4 vCPUs (AMD EPYC).", "CCSD(T) in a triple-zeta basis, and MP2 in a quadruple-zeta one, in the DFT code (1 atoms): 4 s on 4 vCPUs (AMD EPYC).", "PBE0-D3(BJ) single points of the two unrelaxed fragments, in the DFT code (17 atoms): 29 s on 8 vCPUs (AMD EPYC)."]}